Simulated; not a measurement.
{"formula": "Sr2PaScAs4", "space_group": "P2/m", "property": "refractive index and optical absorption", "method": {"name": "r²SCAN+rVV10 by independent particles, moved to HSE06's gap, without excitons, local fields, phonons or spin–orbit coupling", "program": "dft", "known_error": "In our tests on 54 crystals with direct gaps over 1.2 eV, it missed the refractive index measured below the gap by 3% on average, while Abbe numbers were about a quarter too high, and absorption near the edge was often only half the measured."}, "notes": ["If p, d or f levels of Pa form a band edge, spin–orbit coupling mixes them, which can brighten a weak or forbidden transition, though not one that parity forbids, and can shrink the spread between polarisations. r²SCAN+rVV10 misplaces the f levels of Pa, so the transitions from or to them are unreliable.", "The onsets share the error of HSE06's gap. In our three tests on gaps that end in an empty f level, HSE06 without spin–orbit coupling lay 0 to 1.1 eV above the measured optical gap.", "The remaining notes are on the crystal's structure and ground state.", "Few compounds of Pa have been made, so a missing competing phase is likelier than usual."], "caution": "Some of these results are doubtful; see the notes after them.", "structure": {"cell": {"a": 7.135, "b": 4.2, "c": 7.441, "beta": 108.83}, "sites": [["Sr", "1a", 0, 0, 0], ["Sr", "1e", 0.5, 0.5, 0], ["Pa", "1f", 0, 0.5, 0.5], ["Sc", "1g", 0.5, 0, 0.5], ["As", "2m", 0.2411, 0, 0.7156], ["As", "2n", 0.2625, 0.5, 0.2875]], "relaxed_in": "r²SCAN+rVV10", "starting_structure": "a calculated one from the Alexandria database"}, "values": {"refractive_index_at_long_wavelengths": 3.56, "electronic_permittivity": 12.7, "refractive_index_at_589_nm": 3.89, "refractive_index_at_589_nm_by_polarisation": {"at 31° from c": 3.41, "at 12° from a": 4.05, "along b": 4.18}, "birefringence_at_long_wavelengths": 0.352, "birefringence_at_589_nm": 0.77, "abbe_number": null, "onset_of_direct_absorption_at_1_per_μm_eV": 0.9, "onset_above_band_gap_eV": 0.15, "onset_of_direct_absorption_at_10_per_μm_eV": 1.48, "direct_absorption_at_589_nm_per_μm": 32, "efficiency_of_an_ideal_solar_cell_0.5_μm_thick_by_direct_absorption_percent": 22.0}, "ground_state": {"method": "r²SCAN+rVV10", "program": "dft", "energy_above_hull_meV_per_atom": 32, "magnetic_order": "none"}, "notes_on_the_results": {"notes": ["Every transition is moved up by 0.14 eV, which makes the least direct gap 0.74 eV, as in HSE06. That is also its band gap.", "The transition across r²SCAN+rVV10's least direct gap, at Γ, is weak: its Kane energy 2|p|²/m is 0.22 eV, as a mean over polarisations. The first transition at that point whose mean Kane energy is 1 eV or more lies 0.72 eV higher.", "Some polarisation reaches 1 per μm at 0.79 eV, and at 1.39 eV all of them do, a spread of 0.60 eV. The first polarisation lies at 46° from c and the last at 17° from c, 63° apart.", "Up to 8 eV, the mean ε₂, smoothed by 0.1 eV, has peaks of 14 at 2.3 eV and 8.3 at 5.9 eV.", "Light of 589 nm lies above the direct gap, so the index there is the real part of a complex one, which we haven't tested and which can change fast with the wavelength. The mean index doesn't rise from 656 nm to 486, where it is 3.95 and 2.96, so it has no Abbe number.", "Sunlight (AM1.5G) offers 58.0 mA/cm² above the band gap of 0.74 eV, of which a film 500 nm thick on a mirror, with no reflection at its front, absorbs 51.6. With only the radiative loss of a perfect absorber with that gap, a film's efficiency would be 22.0%.", "Spin–orbit coupling, which is left out, narrows the least direct gap by 0.09 eV, and may move the onsets by as much.", "The remaining notes are on the crystal's structure and ground state.", "At its size, the gap in r²SCAN+rVV10 is typically 20 to 40% too narrow, by our tests, and can be under half the real one."]}, "run_times": {"this_property": ["HSE06 single point with band energies (8 atoms, 80 k-points, bands at 6 k-points): 5.3 min on 16 vCPUs (Intel Xeon).", "r²SCAN+rVV10 single point with independent-particle optics (8 atoms, 144 k-points, 72-point k-mesh for the optics, 118 bands, k·p interpolation between the k-points): 1.9 min on 4 vCPUs (Intel Xeon).", "r²SCAN+rVV10 single point with independent-particle optics (8 atoms, 144 k-points, 1 k-point for the optics, 40 empty bands): 58 s on 4 vCPUs (Intel Xeon).", "Together these used 96 vCPU-minutes."]}}